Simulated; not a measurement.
{"formula": "C4H14Al2N2O10P2", "space_group": "P2_1/c", "property": "relaxed structure and formation energy", "method": {"name": "r²SCAN+rVV10", "program": "dft", "known_error": "On molecular and organic crystals with hydrogen in our tests, none with a Hubbard U, it put 14 formation energies 0.1 eV per atom below their measured enthalpies, and made volumes 5% too small, on average. Its competing phases and elements may have used any of our builds. Put on one zero, their energies agreed within 0.13 meV per atom in nine of ten, but about one magnetic run in fifty ended in another state."}, "notes": ["The hull is built from a list of measured and predicted phases of these elements, in the same method. Most of those were relaxed by a learned potential and then loosely by DFT, which in a few left the potential's cell as it was.", "The formation energy leaves out zero-point energy, which matters with so much hydrogen, and in our tests those of compounds rich in N–H bonds lay 0.06 to 0.19 eV per atom below their measured enthalpies.", "An organic compound can lie far above the hull and still keep, since its bonds change only over high barriers.", "The groups are judged by their atoms' distances, and leave out bonds to metals.", "A label such as H1 counts that element's sites, in the structure's order.", "The formation energy is relative to N₂ molecules, H₂ molecules, fcc Al, graphite, black P (measured enthalpies usually start from red P or else from white P, which lies higher) and O₂ molecules.", "Our list of phases has no other structure of this formula, so none was compared.", "The gap in r²SCAN+rVV10 is typically 20 to 30% too narrow, by our tests."], "structure": {"cell": {"a": 8.64, "b": 6.878, "c": 9.423, "beta": 92.39}, "sites": [["N", "4e", 0.0132, 0.0484, 0.1474], ["H", "4e", 0.0044, 0.2487, 0.8999], ["H", "4e", 0.0555, 0.675, 0.3509], ["H", "4e", 0.0594, 0.0105, 0.2497], ["H", "4e", 0.1745, 0.1418, 0.8319], ["H", "4e", 0.2004, 0.2234, 0.0913], ["H", "4e", 0.2248, 0.5304, 0.562], ["H", "4e", 0.4431, 0.0936, 0.9042], ["Al", "4e", 0.463, 0.6416, 0.2224], ["C", "4e", 0.0799, 0.1213, 0.9034], ["C", "4e", 0.1431, 0.0905, 0.0536], ["P", "4e", 0.2929, 0.5989, 0.938], ["O", "4e", 0.1246, 0.606, 0.885], ["O", "4e", 0.3003, 0.5991, 0.1023], ["O", "4e", 0.3707, 0.0868, 0.3842], ["O", "4e", 0.3806, 0.7188, 0.3881], ["O", "4e", 0.4906, 0.0977, 0.8135]], "relaxed_in": "r²SCAN+rVV10", "before_relaxation": {"source": "a measured one from the Crystallography Open Database", "space_group": "P2_1/c", "cell": {"a": 8.884, "b": 6.874, "c": 9.553, "beta": 93.82}, "sites": [["N", "4e", 0.0154, 0.0468, 0.1451], ["H", "4e", 0.005, 0.24, 0.907], ["H", "4e", 0.04, 0.656, 0.35], ["H", "4e", 0.041, 0.025, 0.23], ["H", "4e", 0.157, 0.141, 0.85], ["H", "4e", 0.186, 0.216, 0.087], ["H", "4e", 0.209, 0.523, 0.553], ["H", "4e", 0.454, 0.101, 0.888], ["Al", "4e", 0.4643, 0.6398, 0.2195], ["C", "4e", 0.0758, 0.1237, 0.9061], ["C", "4e", 0.1393, 0.0915, 0.0542], ["P", "4e", 0.2972, 0.6034, 0.931], ["O", "4e", 0.1317, 0.6101, 0.8815], ["O", "4e", 0.3104, 0.6039, 0.092], ["O", "4e", 0.3697, 0.0813, 0.3763], ["O", "4e", 0.3797, 0.716, 0.3796], ["O", "4e", 0.4845, 0.1008, 0.8087]]}}, "values": {"formation_energy_eV_per_atom": -1.304, "energy_above_hull_meV_per_atom": 71, "cohesive_energy_eV_per_atom": 4.72, "band_gap_eV": 5.93, "gap_is_direct": true, "least_direct_gap_eV": 5.93, "density_g_per_cm3": 2.17, "volume_Å3_per_atom": 8.23, "magnetic_order": "none", "covalent_groups_of_non_metals_per_formula_unit": {"C4H12N2": 1, "OH": 2, "PO4": 2}, "dimensions_of_bonding": 2, "is_polar": false, "nearest_neighbours_Å": {"H–O": 0.96, "N–H": 1.05, "H–C": 1.09, "P–O": 1.52, "Al–O": 1.79}, "neighbours": {"N": "2 H at 1.05 and 1.06 Å (112° apart) and 2 C at 1.49 Å (C–N–C 112°)", "H1, H4, H5 and H6": "1 C at 1.09 Å", "H2 and H3": "1 N at 1.05 to 1.06 Å, facing 1 O at 1.59 to 1.65 Å (N–H···O 162 to 164°)", "H7": "1 O at 0.96 Å, facing 1 O at 2.58 Å (O–H···O 114°)", "Al": "5 O at 1.79 to 1.87 Å [AlO₅ square pyramid]", "C1 and C2": "2 H at 1.09 Å (109 to 110° apart), 1 N at 1.49 Å and 1 C at 1.51 Å (N–C–C 109 to 111°)", "P": "4 O (1 at 1.52, 1 at 1.54 and 2 at 1.55 Å)", "O1": "1 P at 1.52 Å", "O2, O3 and O4": "1 P at 1.54 to 1.55 Å and 1 Al at 1.79 to 1.83 Å (P–O–Al 129 to 136°)", "O5": "1 H at 0.96 Å and 2 Al at 1.87 Å (Al–O–Al 142°)"}, "shortest_distances_of_other_pairs_Å": {"Al–Al": 3.53}, "lowest_mixture_of_other_formulas": [{"formula": "(NH4)3Al2(PO4)3", "space_group": "C2/c", "share_of_atoms": 0.412, "formation_energy_eV_per_atom": -1.709, "structure_is_from": "the Materials Project"}, {"formula": "NH4Al2(PO4)2(OH)·2H2O", "space_group": "P2_1/c", "share_of_atoms": 0.184, "formation_energy_eV_per_atom": -1.882, "structure_is_from": "the Materials Project"}, {"formula": "CH4", "space_group": "I-43m", "share_of_atoms": 0.147, "formation_energy_eV_per_atom": -0.258, "structure_is_from": "the Materials Project"}, {"formula": "(NH4)7(HPO4)2(PO4)", "space_group": "P2_1", "share_of_atoms": 0.096, "formation_energy_eV_per_atom": -1.047, "structure_is_from": "the Materials Project"}, {"formula": "C", "share_of_atoms": 0.088}, {"formula": "AlO(OH)", "space_group": "Pnma", "share_of_atoms": 0.073, "formation_energy_eV_per_atom": -2.55, "structure_is_from": "the Materials Project"}], "energy_above_that_mixture_meV_per_atom": 71}, "measured": ["Measured at an unlisted temperature: a = 8.884 Å, b = 6.874 Å, c = 9.553 Å and β = 93.82° (Wang et al., Journal of Materials Chemistry, 2001; COD 7204064). The relaxed volume is 3.9% smaller. In the measured cell, the relaxed fractional coordinates put every atom but H within 0.15 Å of its measured place, and every H within 0.27 Å. A measured place of H is often rough, above all where it was found with X-rays, which hardly see H and put it too near the atom that it is bonded to.", "Measured: volume 8.56 Å³/atom (293 K, diffraction)."], "notes_on_the_results": {"notes": ["DFT reaches this structure both by itself and after a learned potential has taken the relaxation's first steps. No distortion of lower symmetry was looked for, except any that an order of spins or orbitals brings, so the crystal may be unstable against one.", "Through its 5 O, Al shares corners with 2 Al (Al–O–Al 142°) and 3 P. Through its 4 O, P shares corners with 3 Al. That count leaves out N and C.", "The strongest bonds, judged by their lengths, form layers and separate C₄H₁₂N₂ groups, and the shortest contact between those is H–O at 1.59 Å. Between atoms other than H it is N–O at 2.62 Å.", "The relaxed crystal is itself among the listed phases, and the Materials Project or the COD lists a sample in its space group.", "No moments survive from a start with parallel spins.", "The band gap is direct, at Γ."]}, "run_times": {"relaxation_and_ground_state": ["The learned potential PET-MAD, first guess at the structure, which DFT may not use (68 atoms): 39 s on 4 vCPUs (AMD EPYC).", "r²SCAN+rVV10 single point, 2 runs (68 atoms, 16 k-points, spin-polarised): 11 to 19 s each on 16 vCPUs (AMD EPYC).", "r²SCAN+rVV10 relaxation, 4 runs (68 atoms): from 17 s (72 k-points, 2 steps) to 41 s (16 k-points, 11 steps) on 16 vCPUs (AMD EPYC), summing to 1.7 min.", "r²SCAN+rVV10 single point with band energies, 2 runs (68 atoms, 16 k-points): 10 s (bands at 5 k-points) and 25 s (bands at 54 k-points) on 16 vCPUs (AMD EPYC).", "Together these used 47 vCPU-minutes."]}}